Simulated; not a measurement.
{"formula": "HfZr8Co2", "space_group": "P-1", "property": "plasma frequency and Fermi velocity", "method": {"name": "r²SCAN", "program": "The DFT code and BoltzTraP2 26.3.1", "known_error": "In our tests on 28 metals, its plasma frequencies missed the measured ones by 13% in the median and were mostly too high, most of all in the magnets Fe and FeSn, at 1.7 and 2.6 times the measured."}, "notes": ["BoltzTraP2 interpolated the bands from 11386 irreducible k-points. The sums over the Fermi surface are at 300 K, without spin–orbit coupling. The plasma frequency is Drude's, unscreened. All electrons are taken to have one mean free path λ, which isn't calculated. Correlations that make electrons heavier are left out.", "The remaining notes are on the crystal's structure and ground state.", "r²SCAN puts the magnetic metals Cr, Fe and Co too low in energy beside many of their compounds, so one that has been made can seem unstable, most of all where that element is among its competing phases."], "structure": {"cell": {"a": 5.517, "b": 6.069, "c": 7.826, "alpha": 111.01, "beta": 107.29, "gamma": 93.52}, "sites": [["Hf", "1a", 0, 0, 0], ["Zr", "2i", 0.2309, 0.0762, 0.4427], ["Zr", "2i", 0.2438, 0.3563, 0.8588], ["Zr", "2i", 0.2559, 0.5172, 0.3268], ["Zr", "2i", 0.3592, 0.8278, 0.7658], ["Co", "2i", 0.3148, 0.7674, 0.1316]], "relaxed_in": "r²SCAN", "starting_structure": "a calculated one from the Alexandria database"}, "values": {"plasma_frequency_eV": 1.98, "rms_fermi_velocity_1e5_m_per_s": 1.85, "resistivity_times_mean_free_path_1e-16_ohm_m2": 25.1, "lowest_plasma_frequency_eV": 1.8, "highest_plasma_frequency_eV": 2.2, "resistivity_times_mean_free_path_along_best_axis_1e-16_ohm_m2": 21.0, "resistivity_times_mean_free_path_along_worst_axis_1e-16_ohm_m2": 29.7}, "ground_state": {"method": "r²SCAN", "program": "dft", "energy_above_hull_meV_per_atom": 110, "magnetic_order": "none"}, "notes_on_the_results": {"notes": ["The plasma frequency is 2.20 eV at 14° from [1−10], 1.91 at 13° from [11−1] and 1.80 at 10° from [111], with a root mean square of 1.98. On their own k-mesh, these sums have 0.91 states per eV and atom at the Fermi level.", "The resistivity times λ is 21.0 × 10⁻¹⁶ Ω m² at 10° from [1−10], 26.2 at 13° from [11−1] and 29.7 at 5° from [111], with a harmonic mean of 25.1."]}, "run_times": {"this_property": ["r²SCAN single point with band energies, 20 runs (11 atoms, 225 k-points): from 23 s (bands at 182 k-points) to 67 s (bands at 1,265 k-points) on 16 vCPUs (AMD EPYC), summing to 14 min.", "BoltzTraP2, band interpolation and Boltzmann transport, 3 runs (11 atoms, 8 bands): from 3 s (182 irreducible k-points) to 10 s (1,406 irreducible k-points) on 4 vCPUs (AMD EPYC), summing to 17 s.", "BoltzTraP2, band interpolation and Boltzmann transport, 2 runs (11 atoms, 8 bands): 34 s (3,844 irreducible k-points) and 5.7 min (11,386 irreducible k-points) on 32 vCPUs.", "Together these used 7.1 vCPU-hours."]}}